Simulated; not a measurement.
{"what": "the C 1s XPS line, atom by atom", "series": ["the C 1s line in this stack, by the atom's bonds and depth, with typical atoms of the commonest and the most unlike bondings", "the C 1s line of C in each bonding at an interface, from that of the 4H-SiC there, by the stack"], "stack": "SiO₂ on the polar faces of 4H-SiC (model 4)", "model": "The clean cell has 280 atoms and is 11.1 × 11.1 Å in the plane. It repeats 15 Å of 4H-SiC and 11 Å of amorphous SiO₂, with no vacuum. In the plane the 4H-SiC has r²SCAN's lattice constant (a = 3.078 Å). The film is one small, fully bonded network of about 2.3 g/cm³, which stands in for the glass. Interface 1 has 11 Si–O bonds to the film, with one C adatom on a hollow between three Si (the H3 site) and one C atom on a Si site of the top plane. Interface 2 has six C–Si and three C–O bonds to the film. The cell is one of 48 networks that were annealed by switching bonds under a model of springs, with eight H atoms on chosen sorts of site. The learned potential PET-MAD relaxed the lowest, and r²SCAN chose among eight for a low energy, a clean gap, a small field in the channel and a usual density. The cell was aged until 47 anneals and pushes with PET-MAD proposed nothing that r²SCAN put 0.01 eV lower. r²SCAN then relaxed its atoms and its period. A real interface has many local structures, and this is only one.", "method": "XPS binding energies by ΔSCF in VASP 6.6.1, with plane waves to 420 eV and PAW potentials, in the screened hybrid HSE06, the meta-GGA r²SCAN and the GGA PBEsol, each self-consistent. A binding energy is the total energy with one core electron taken from one atom, less the ground state's, with the atoms held. The valence electrons relax about the hole. The hole is spherical and has no spin, and the other core electrons are frozen, so there are no multiplets, spin–orbit splittings, satellites or widths. The structures were relaxed beforehand in our DFT code's HSE06. The runs have the one k-point (¼, ¼, ¼). The electron leaves the cell, and the hole's periodic images are removed by this study's own solution of Komsa and Pasquarello's model, with the layers' calculated optical permittivities. That leaves a lone hole at its nearest interface, with the thick layer on each side going on for ever, and with any layer of under 8.5 Å between them as it is. No layer has free carriers. The PAW files are C, H, O and Si_GW. VASP's warning from BRMIX comes once, as a charged cell's run starts from neutral atoms' densities, and is harmless there. Where mixing didn't settle, a run went on by direct minimisation, and any error from FEXCP is that first try's.", "known_errors": "Against measurements, this study's HSE06 values (r²SCAN's at metals) were off on average by 0.32 eV (28.4%) in 55 shifts of atoms at interfaces or defects (with the right sign in 50 of the 51 of 0.3 eV or more), 0.33 eV (12.1%) in 16 shifts between layers (with the right sign in 16 of the 16 of 0.3 eV or more) and 0.42 eV (42% of a typical shift of 1 eV) in 38 lines counted from another element's or from a metal's Fermi level. Our marks are 25% with nine right signs in ten for each of the first two groups, and 0.5 eV for the third. By those, the first misses. Without GeO₂'s values, whose miss led us to change Ge's PAW file, the first group was 0.29 eV (26.6%) off, and the first misses. 49 more measured values have no calculated one. A measured peak's assignment to a bonding is itself often inferred, and some were measured on another shell, as Ga's and Ge's 3d. As a test of the frozen core, HSE06's shifts between gas molecules were set against all-electron ΔSCF in PySCF: C 1s was, on average over 6 shifts, 0.09 eV (2%) off, mostly too large. In r²SCAN, a cell of twice the area moved six shifts in three clean stacks by up to 0.04 eV (4% of a shift of 1 eV), and a 4 × 4 mesh of k-points by up to 0.01. A shift between two layers includes this model's interface dipole. Its error can only be judged from the band offsets, which have the functional's own error too. In our DFT code's HSE06 its barrier for holes from 4H-SiC into amorphous SiO₂, at its (0001) face, is 0.30 eV (11%) under the median of 4 laboratories' measurements, which span 1.1 eV.", "conventions": "A shift is positive where the binding energy is higher, and counts from a layer's mean line in the clean stack: C 1s from that of the 4H-SiC. A mean line is that of the layer's regular inner atoms, with their mean initial state and the mean screening of up to three of them. A shift's initial-state part is that of the core's Kohn–Sham level in the ground state, and its final-state part is the rest, which comes from how the hole is screened. Each binding energy is calculated as a difference from the same line in a gas, and put on an absolute scale by the measured C 1s at 290.91 eV in CH₄ (as given in Huang, J. Chem. Theory Comput., 20, 7990, 2024). A shift uses no measured value. The valence edge of 4H-SiC is its bulk's, at the layer's middle in the clean stack, in each functional's own bands, and a crystal's includes spin–orbit coupling. Its distance from this cell's last filled level is our DFT code's, with r²SCAN's for PBEsol. A measurement from the Fermi level is higher by that level's height over the edge. An IAO charge is an atom's charge in our DFT code's intrinsic atomic orbitals, in HSE06, without the hole. Atoms keep their numbers in the clean stack. A depth counts from the plane that divides two layers, which an interface's own atoms can lie on either side of. Interface 1 is the Si face, (0001), of 4H-SiC under SiO₂. Interface 2 is the C face, (000-1), of 4H-SiC under SiO₂.", "mean_lines": [{"line": "C 1s", "layer": "4H-SiC", "inner_atoms": 60, "of_which_a_hole_counts_in_the_mean": 1, "shift_eV": "the zero", "C 1s binding energy from the valence edge of 4H-SiC, eV": {"HSE06": 281.5, "r²SCAN": 281.8, "PBEsol": 282.25}, "standard_deviation_of_their_initial_state_shifts_in_PBEsol_eV": 0.08, "slope_of_the_layer's_initial_state_shifts_along_z_in_PBEsol_eV_per_nm": -0.07, "part of the line that is screening by the other layers, in the continuum model, eV": 0.04}], "atoms_with_a_hole": [{"atom": "C102", "place": "6.4 Å into the 4H-SiC from interface 1", "bonds_angstrom": {"Si116": 1.882, "Si117": 1.883, "Si119": 1.886, "Si87": 1.898}, "iao_charge": -1.06, "C 1s shift, eV": {"HSE06": 0.0, "r²SCAN": 0.0, "PBEsol": 0.0}, "parts_of_PBEsol's_shift_eV": {"initial_state": 0.0, "final_state": 0.0}}, {"atom": "C152", "place": "1.3 Å into the 4H-SiC from interface 1", "bonds_angstrom": {"C169": 1.638, "Si166": 1.91, "Si137": 1.923, "Si177": 1.93}, "iao_charge": -0.79, "C 1s shift, eV": {"HSE06": 0.74, "r²SCAN": 0.72, "PBEsol": 0.69}, "parts_of_PBEsol's_shift_eV": {"initial_state": 0.59, "final_state": 0.1}}, {"atom": "C169", "place": "0.9 Å into the 4H-SiC from interface 1", "bonds_angstrom": {"H183": 1.092, "C152": 1.638, "C153": 1.638, "C155": 1.641}, "iao_charge": -0.1, "C 1s shift, eV": {"HSE06": 2.77, "r²SCAN": 2.78, "PBEsol": 2.57}, "parts_of_PBEsol's_shift_eV": {"initial_state": 2.16, "final_state": 0.41}}, {"atom": "C10", "place": "0.7 Å into the 4H-SiC from interface 2", "bonds_angstrom": {"Si26": 1.873, "Si196": 1.896, "Si28": 1.899, "Si25": 1.916}, "iao_charge": -1.1, "C 1s shift, eV": {"HSE06": 0.41, "r²SCAN": 0.39, "PBEsol": 0.4}, "parts_of_PBEsol's_shift_eV": {"initial_state": 0.23, "final_state": 0.17}}, {"atom": "C6", "place": "0.8 Å into the 4H-SiC from interface 2", "bonds_angstrom": {"O220": 1.468, "Si24": 1.866, "Si22": 1.898, "Si21": 1.922}, "iao_charge": -0.58, "C 1s shift, eV": {"HSE06": 1.78, "r²SCAN": 1.77, "PBEsol": 1.72}, "parts_of_PBEsol's_shift_eV": {"initial_state": 1.46, "final_state": 0.26}}, {"atom": "C3", "place": "0.8 Å into the 4H-SiC from interface 2", "bonds_angstrom": {"H187": 1.094, "Si28": 1.864, "Si29": 1.867, "Si21": 1.878}, "iao_charge": -1.0, "C 1s shift, eV": {"HSE06": 0.25, "r²SCAN": 0.28, "PBEsol": 0.22}, "parts_of_PBEsol's_shift_eV": {"initial_state": -0.16, "final_state": 0.38}}], "agreement_of_the_functionals_on_those_shifts": {"margin": 0.1, "all methods": {"on_each_atom's_sign": {"agree": 5, "disagree": 0, "too_close_to_tell": 1}, "on_each_pair's_order": {"agree": 15, "disagree": 0}}, "r²SCAN against HSE06": {"on_each_atom's_sign": {"agree": 5, "disagree": 0, "too_close_to_tell": 1}, "on_each_pair's_order": {"agree": 15, "disagree": 0}, "mean_difference": -0.00167, "mean_absolute_difference_as_percent_of_the_mean_size": 1.5, "mean_absolute_difference_in_changes_between_atoms_as_percent_of_their_mean_size": 1.9}, "PBEsol against HSE06": {"on_each_atom's_sign": {"agree": 5, "disagree": 0, "too_close_to_tell": 1}, "on_each_pair's_order": {"agree": 15, "disagree": 0}, "mean_difference": -0.0583, "mean_absolute_difference_as_percent_of_the_mean_size": 5.9, "mean_absolute_difference_in_changes_between_atoms_as_percent_of_their_mean_size": 6.2}}, "PBEsol's initial-state shifts of all the C atoms, with no hole": [{"layer": "4H-SiC", "bonded_to": "three C and one H", "atoms": 1, "mean_eV": 2.16}, {"layer": "4H-SiC", "bonded_to": "three Si and one C", "atoms": 3, "mean_eV": 0.55, "range_eV": [0.47, 0.6]}, {"layer": "4H-SiC", "bonded_to": "three Si and one H", "atoms": 7, "mean_eV": -0.09, "range_eV": [-0.26, 0.19]}, {"layer": "4H-SiC", "bonded_to": "three Si and one O", "atoms": 3, "mean_eV": 1.46, "range_eV": [1.27, 1.64]}, {"layer": "4H-SiC", "bonded_to": "four Si", "atoms": 78, "mean_eV": 0.0, "range_eV": [-0.67, 0.57]}], "median minutes for one hole on 32 CPUs, with each functional starting from the last one's orbitals": {"PBEsol": 3.3, "r²SCAN": 3.6, "HSE06": 18.9}, "run_times": ["single points of the ground state in VASP, in PBEsol, then r²SCAN, then HSE06 (280 atoms): 1,542 s on 32 vCPUs (AMD EPYC).", "single points with a core hole in VASP, in PBEsol, then r²SCAN, then HSE06, 6 runs (280 atoms): 1,014 to 2,152 s each on 32 vCPUs (AMD EPYC, Intel Xeon)."]}